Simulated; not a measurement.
{"formula": "Ca3CdBr8", "space_group": "R-3m", "property": "effective masses", "method": {"name": "r²SCAN+rVV10 without spin–orbit coupling or phonons, as the bare bands' conductivity masses, averaged over each edge's carriers at 300 K", "program": "The DFT code and BoltzTraP2 26.3.1", "known_error": "In our tests against HSE06 with spin–orbit coupling, r²SCAN's mean masses were 8% off for the electrons of 12 semiconductors and 13% off for the holes of nine, which were mostly too light."}, "notes": ["A carrier's mass is the harmonic mean over directions.", "The distance to the next band is the least at one k-point, among the states within 0.1 eV of the edge.", "Values are capped at 50 mₑ. A heavier mass is only rough, and the interpolation's noise can make it far too light.", "The remaining notes are on the crystal's structure and ground state.", "The gap of a halide in r²SCAN+rVV10 is typically 25 to 35% too narrow, by our tests."], "structure": {"cell": {"a": 4.154, "c": 75.154}, "sites": [["Ca", "3a", 0, 0, 0], ["Ca", "6c", 0, 0, 0.4177], ["Cd", "3b", 0, 0, 0.5], ["Br", "6c", 0, 0, 0.0631], ["Br", "6c", 0, 0, 0.147], ["Br", "6c", 0, 0, 0.2278], ["Br", "6c", 0, 0, 0.3121]], "relaxed_in": "r²SCAN+rVV10", "starting_structure": "a calculated one, made by putting other elements into a structure from the Materials Project or the Crystallography Open Database and relaxing it with the learned potential PET-OMat"}, "values": {"electron_mass_mₑ": 0.63, "electron_masses_by_direction_mₑ": {"in the ab plane": 0.42, "along c": "over 50"}, "electron_density_of_states_mass_mₑ": 0.77, "effective_density_of_conduction_states_at_300_K_per_cm3": 1.7e+19, "conduction_bottom_at": "Γ", "distance_to_the_next_conduction_band_eV": 1.85, "hole_mass_mₑ": 1.8, "hole_masses_by_direction_mₑ": {"in the ab plane": 4.0, "along c": 0.84}, "hole_density_of_states_mass_mₑ": 2.0, "effective_density_of_valence_states_at_300_K_per_cm3": 7.3e+19, "valence_top_at": "Γ", "distance_to_the_next_valence_band_eV": 0.05}, "ground_state": {"method": "r²SCAN+rVV10", "program": "dft", "energy_above_hull_meV_per_atom": 8, "magnetic_order": "none"}, "notes_on_the_results": {"notes": ["Electrons, whose edge lies at Γ: 0.42 mₑ in the ab plane and 600 along c, with a harmonic mean of 0.63. Their density-of-states mass, with all bands and valleys, is 0.77 mₑ. At the edge's own wavevector, the next band lies 1.99 eV higher. Among the states within 0.1 eV of the edge, that vertical distance falls to about 1.85 eV."]}, "run_times": {"this_property": ["r²SCAN+rVV10 single point with band energies (12 atoms, 49 k-points, bands at 24 k-points): 23 s on 4 vCPUs (Intel Xeon).", "r²SCAN+rVV10 single point with band energies, 4 runs (12 atoms, 49 k-points): from 12 s (bands at 72 k-points) to 32 s (bands at 320 k-points) on 16 vCPUs (Intel Xeon), summing to 84 s.", "BoltzTraP2, band interpolation and Boltzmann transport (12 atoms, 11 bands, 123 irreducible k-points): 5 s on 4 vCPUs (Intel Xeon).", "Together these used 24 vCPU-minutes."]}}